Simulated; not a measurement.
{"formula": "ZnGaON", "space_group": "Pca2_1", "property": "dielectric response", "method": {"name": "r²SCAN perturbation theory, at 0 K", "program": "dft", "known_error": "In our tests against measurements, in r²SCAN, electronic permittivities of main-group and closed-shell compounds were typically 4% too high (65 crystals), and static ones under 20 were 4% off (85, mostly measured at room temperature)."}, "notes": ["The indices and the reflectance, at normal incidence, hold well below the gap and above the vibrations, and the polarisability is by Clausius and Mossotti's relation. A single permittivity is a mean over directions, and the single index and the reflectance follow from the mean electronic permittivity. The principal indices are listed lowest first, and the birefringence is their spread.", "Tensors have x along a and y in the plane of a and b, and a Born tensor is that of the atom at its site's listed position, with a row for each direction of the field.", "The listed frequencies are harmonic, at Γ and transverse, with each degenerate set given once. Stability away from Γ wasn't calculated.", "The static permittivity is for a cell that keeps its shape, so it leaves out any part from a piezoelectric strain.", "The remaining notes are on the crystal's structure and ground state.", "The gap of an oxide of Zn, Cd, In or tetravalent Sn in r²SCAN is often half the real one."], "caution": "Some of these results are doubtful; see the notes after them.", "structure": {"cell": {"a": 5.561, "b": 6.41, "c": 5.206}, "sites": [["Zn", "4a", 0.0792, 0.1336, 0], ["Ga", "4a", 0.0876, 0.6168, 0.0008], ["O", "4a", 0.0735, 0.1325, 0.3904], ["N", "4a", 0.0905, 0.6184, 0.3694]], "relaxed_in": "r²SCAN", "starting_structure": "a calculated one from the Open Quantum Materials Database"}, "values": {"static_permittivity": 9.7, "electronic_permittivity": 4.84, "ionic_permittivity": 4.86, "refractive_index": 2.2, "principal_refractive_indices": [2.167, 2.203, 2.229], "birefringence": 0.061, "reflectance_below_the_gap": 0.141, "electronic_polarisability_Å3_per_formula_unit": 6.22, "static_permittivity_tensor": [[9.45, 0, 0], [0, 9.02, 0], [0, 0, 10.6]], "electronic_permittivity_tensor": [[4.85, 0, 0], [0, 4.7, 0], [0, 0, 4.97]], "born_charges_e": [{"site": "Zn", "mean": 2.11, "tensor": [[2.03, -0.03, -0.02], [0.06, 2.23, 0.04], [0, -0.01, 2.07]]}, {"site": "Ga", "mean": 2.64, "tensor": [[2.7, 0.09, -0.01], [-0.02, 2.4, -0.01], [0, 0.03, 2.82]]}, {"site": "O", "mean": -2.33, "tensor": [[-2.21, 0.15, 0.04], [0.1, -2.58, -0.05], [0.06, -0.06, -2.2]]}, {"site": "N", "mean": -2.42, "tensor": [[-2.52, -0.18, -0.04], [-0.11, -2.04, 0.06], [-0.05, 0.06, -2.7]]}], "infrared_active_frequencies_cm-1": [110, 114, 136, 142, 159, 163, 184, 188, 205, 218, 242, 248, 257, 299, 322, 363, 405, 413, 429, 456, 468, 490, 501, 528, 589, 594, 611, 615, 626, 653, 653, 701, 709], "permittivity_that_each_adds": [0.01, 0.01, 0.0, 0.07, 0.04, 0.02, 0.0, 0.0, 0.0, 0.0, 0.03, 0.01, 0.01, 0.0, 0.0, 1.21, 0.99, 0.0, 0.05, 1.21, 0.01, 0.1, 0.15, 0.06, 0.24, 0.05, 0.32, 0.22, 0.02, 0.0, 0.02, 0.0, 0.0], "other_optical_frequencies_cm-1": [117, 142, 154, 215, 255, 292, 410, 465, 487, 589, 662, 679], "highest_polar_longitudinal_frequency_cm-1": 716}, "ground_state": {"method": "r²SCAN", "program": "dft", "energy_above_hull_meV_per_atom": 10, "magnetic_order": "none"}, "notes_on_the_results": {"notes": ["The k-mesh may be coarse for the vibrations. It wasn't refined further, since a small error in their forces would change the static permittivity by under 4%.", "Of the 4.86 that the ions add to the mean permittivity, 1.21 comes from the vibration at 363 cm⁻¹ (kinetic energy 87% O), 1.21 from that at 456 cm⁻¹ (74% O and 11% N) and 0.99 from that at 405 cm⁻¹ (86% O). The polar vibrations' mean frequency, weighted by what each adds and taken over inverse squares, is 410 cm⁻¹. That leaves out those under 159 cm⁻¹, which together add only 0.09.", "The lowest optical vibration's kinetic energy is 59% Zn and 29% Ga, and the highest one's 97% N.", "The remaining notes are on the crystal's structure and ground state.", "The crystal lies 10 meV per atom above another structure of this formula, one from our own calculations in space group P3m1."]}, "run_times": {"this_property": ["r²SCAN DFPT Γ-point phonons, permittivity and Born charges with their ground state (16 atoms, 96 k-points, further k-points of its own for the field's response): 70 s on 16 vCPUs (AMD EPYC)."]}}